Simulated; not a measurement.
{"formula": "K3LiZn2H8", "space_group": "P-3m1", "property": "relaxed structure and formation energy", "method": {"name": "r²SCAN", "program": "dft", "known_error": "On compounds other than oxides and halides in our tests, it missed measured formation enthalpies by 0.06 eV per atom and volumes by 1.6% on average. Its competing phases and elements may have used any of our builds. Put on one zero, their energies agreed within 0.13 meV per atom in nine of ten, but about one magnetic run in fifty ended in another state."}, "notes": ["A learned potential took the relaxation's first steps, and DFT finished it. No distortion of lower symmetry was looked for, except any that an order of spins or orbitals brings, so the crystal may be unstable against one.", "The hull is built from a list of measured and predicted phases of these elements, in the same method. Most of those were relaxed by a learned potential and then loosely by DFT, which in a few left the potential's cell as it was.", "The formation energy leaves out zero-point energy, which matters with so much hydrogen.", "A label such as K1 counts that element's sites, in the structure's order.", "The formation energy is relative to bcc K, bcc Li, hcp Zn and H₂ molecules.", "Our list of phases has no other structure of this formula, so none was compared.", "The gap in r²SCAN is typically 20 to 30% too narrow, by our tests."], "values": {"formation_energy_eV_per_atom": -0.312, "energy_above_hull_meV_per_atom": 4, "cohesive_energy_eV_per_atom": 2.15, "band_gap_eV": 4.51, "gap_is_direct": false, "least_direct_gap_eV": 4.81, "density_g_per_cm3": 2.18, "volume_Å3_per_atom": 14.3, "magnetic_order": "none", "dimensions_of_bonding": 3, "is_polar": false, "nearest_neighbours_Å": {"Zn–H": 1.6, "Li–H": 2.1, "K–H": 2.61}, "neighbours": {"K1": "12 H (6 at 2.98 and 6 at 3.23 Å)", "K2": "10 H (1 at 2.61, 6 at 2.80 and 3 at 2.97 Å)", "Li": "6 H at 2.10 Å [LiH₆ octahedron]", "Zn": "4 H (1 at 1.60 and 3 at 1.67 Å) [ZnH₄ tetrahedron, angles 106 to 113°]", "H1": "1 Zn at 1.60 Å and 4 K (1 at 2.61 and 3 at 3.23 Å)", "H2": "1 Zn at 1.67 Å, 1 Li at 2.10 Å and 4 K (2 at 2.80, 1 at 2.97 and 1 at 2.98 Å)"}, "shortest_distances_of_other_pairs_Å": {"K–Zn": 3.19, "K–Li": 3.48, "Li–Zn": 3.74}, "lowest_mixture_of_other_formulas": [{"formula": "K2ZnH4", "space_group": "Pnma", "share_of_atoms": 0.75, "formation_energy_eV_per_atom": -0.327, "structure_is_from": "the Materials Project"}, {"formula": "Li2ZnH4", "space_group": "Pnma", "share_of_atoms": 0.25, "formation_energy_eV_per_atom": -0.282, "structure_is_by_analogy": true}], "energy_above_that_mixture_meV_per_atom": 4}, "structure": {"cell": {"a": 5.59, "c": 7.397}, "sites": [["K", "1a", 0, 0, 0], ["K", "2d", "1/3", "2/3", 0.3245], ["Li", "1b", 0, 0, 0.5], ["Zn", "2d", "1/3", "2/3", 0.7559], ["H", "2d", "1/3", "2/3", 0.972], ["H", "6i", 0.1746, 0.8254, 0.6687]], "relaxed_in": "r²SCAN", "before_relaxation": {"source": "a calculated one from the Alexandria database", "space_group": "P-3m1", "cell": {"a": 5.6, "c": 7.398}, "sites": [["K", "1a", 0, 0, 0], ["K", "2d", "1/3", "2/3", 0.3258], ["Li", "1b", 0, 0, 0.5], ["Zn", "2d", "1/3", "2/3", 0.7575], ["H", "2d", "1/3", "2/3", 0.9759], ["H", "6i", 0.1729, 0.8271, 0.6696]]}}, "notes_on_the_results": {"notes": ["Through its 6 H, Li shares corners with 6 Zn. Through its 4 H, Zn shares corners with 3 Li. That count leaves out K.", "No moments survive from a start with parallel spins.", "The band gap is indirect, from a point near k = (0.08, 0.08, 0) to K. The least direct gap lies at Γ. Here k is in the reciprocal axes of the conventional cell."]}, "run_times": {"relaxation_and_ground_state": ["The learned potential PET-MAD, first guess at the structure, which DFT may not use (14 atoms): 12 s on 4 vCPUs (AMD EPYC).", "r²SCAN single point, 2 runs (14 atoms): 11 s (48 k-points, spin-polarised) and 12 s (240 k-points) on 4 vCPUs (Intel Xeon).", "r²SCAN relaxation (14 atoms, 48 k-points, 5 steps): 13 s on 4 vCPUs (Intel Xeon).", "r²SCAN single point with band energies, 2 runs (14 atoms, 48 k-points): 10 s (bands at 23 k-points) and 12 s (bands at 40 k-points) on 4 vCPUs (Intel Xeon).", "Together these used 4.7 vCPU-minutes."]}}